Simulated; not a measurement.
{"formula": "C11H11N9O3", "space_group": "P-1", "property": "effective masses", "method": {"name": "r²SCAN+rVV10 without spin–orbit coupling or phonons, as the bare bands' conductivity masses, averaged over each edge's carriers at 300 K", "program": "The DFT code and BoltzTraP2 26.3.1"}, "notes": ["A carrier's mass is the harmonic mean over directions.", "The distance to the next band is the least at one k-point, among the states within 0.1 eV of the edge.", "A density-of-states mass gives the effective density of states at 300 K, and can lie under the conductivity mass where a band isn't parabolic.", "Coordinates of k are in the reciprocal axes of the conventional cell.", "The remaining notes are on the crystal's structure and ground state.", "In a crystal of molecules, the gap in r²SCAN+rVV10 was typically 35 to 45% narrower than by G₀W₀ in our tests."], "structure": {"cell": {"a": 8.204, "b": 9.12, "c": 10.296, "alpha": 68.02, "beta": 91.91, "gamma": 63.16}, "sites": [["C", "2i", 0.0154, 0.2437, 0.4004], ["C", "2i", 0.0137, 0.49, 0.2569], ["C", "2i", 0.0271, 0.3185, 0.8023], ["C", "2i", 0.1162, 0.3576, 0.2108], ["C", "2i", 0.1882, 0.0444, 0.2827], ["C", "2i", 0.2895, 0.6889, 0.8638], ["C", "2i", 0.3478, 0.9119, 0.128], ["C", "2i", 0.3812, 0.5297, 0.8451], ["C", "2i", 0.388, 0.8306, 0.677], ["C", "2i", 0.4059, 0.3414, 0.4503], ["C", "2i", 0.4807, 0.6703, 0.6604], ["H", "2i", 0.0099, 0.8516, 0.5148], ["H", "2i", 0.1754, 0.0847, 0.7759], ["H", "2i", 0.2003, 0.2666, 0.6643], ["H", "2i", 0.2139, 0.6938, 0.9483], ["H", "2i", 0.2231, 0.527, 0.5135], ["H", "2i", 0.239, 0.8791, 0.1101], ["H", "2i", 0.3203, 0.6114, 0.3735], ["H", "2i", 0.3767, 0.4084, 0.9133], ["H", "2i", 0.3937, 0.9516, 0.6089], ["H", "2i", 0.392, 0.9564, 0.0292], ["H", "2i", 0.4668, 0.7929, 0.2145], ["O", "2i", 0.0449, 0.7384, 0.1019], ["O", "2i", 0.1774, 0.9108, 0.3553], ["O", "2i", 0.4, 0.206, 0.5352], ["N", "2i", 0.0458, 0.5848, 0.6268], ["N", "2i", 0.1139, 0.2019, 0.304], ["N", "2i", 0.1452, 0.2164, 0.7447], ["N", "2i", 0.2071, 0.3553, 0.1037], ["N", "2i", 0.2707, 0.0625, 0.1683], ["N", "2i", 0.283, 0.2122, 0.0836], ["N", "2i", 0.2924, 0.8395, 0.7791], ["N", "2i", 0.3124, 0.5058, 0.4473], ["N", "2i", 0.4766, 0.5203, 0.7441]], "relaxed_in": "r²SCAN+rVV10", "starting_structure": "a measured one from the Crystallography Open Database"}, "values": {"electron_mass_mₑ": 5.6, "electron_masses_by_direction_mₑ": {"at 3° from c": 2.8, "at 21° from b": 6.7, "at 8° from the normal to the bc plane": 37}, "electron_density_of_states_mass_mₑ": 5.7, "effective_density_of_conduction_states_at_300_K_per_cm3": 3.4e+20, "conduction_bottom_at": "Γ", "distance_to_the_next_conduction_band_eV": 0.13, "hole_mass_mₑ": 7.6, "hole_masses_by_direction_mₑ": {"at 6° from [10−1]": 3.5, "at 20° from the normal to the ac plane": 14, "at 14° from [111]": 32}, "hole_density_of_states_mass_mₑ": 6.8, "effective_density_of_valence_states_at_300_K_per_cm3": 4.5e+20, "valence_top_at": "zone-boundary point k = (0.5, 0, 0)", "distance_to_the_next_valence_band_eV": 0.0}, "ground_state": {"method": "r²SCAN+rVV10", "program": "dft", "energy_above_hull_meV_per_atom": 229, "magnetic_order": "none"}, "notes_on_the_results": {"notes": ["The remaining notes are on the crystal's structure and ground state.", "Its volume ends 8% smaller than in the measured structure from which it began. The calculation leaves out thermal and zero-point expansion."], "on_the_method": {"known_error": "We have no test on crystals of molecules or on bands as narrow as its electrons' and holes', whose masses depend strongly on the functional, and whose real carriers often hop as small polarons."}}, "run_times": {"this_property": ["r²SCAN+rVV10 single point with band energies, 5 runs (68 atoms, 3×3×3 k-mesh): from 24 s (bands at 34 k-points) to 1.7 min (bands at 320 k-points) on 16 vCPUs (Intel Xeon), summing to 5.3 min.", "BoltzTraP2, band interpolation and Boltzmann transport (68 atoms, 8 bands, 341 irreducible k-points): 5 s on 4 vCPUs (Intel Xeon).", "Together these used 86 vCPU-minutes."]}}